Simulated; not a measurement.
{"formula": "CsRbAg2HfTe4", "space_group": "P2", "property": "relaxed structure and formation energy", "method": {"name": "r²SCAN+rVV10", "program": "dft"}, "notes": ["A learned potential took the relaxation's first steps, and DFT finished it. No distortion of lower symmetry was looked for, except any that an order of spins or orbitals brings, so the crystal may be unstable against one.", "The values with spin–orbit coupling rest on a further run, with no atom moved. All the others leave it out.", "The hull is built from a list of measured and predicted phases of these elements, in the same method. Most of those were relaxed by a learned potential and then loosely by DFT, which in a few left the potential's cell as it was.", "In our tests the cohesive energies of 22 transition metals missed by 0.4 eV per atom on average, and a compound carries its elements' errors in proportion.", "A label such as Ag1 counts that element's sites, in the structure's order.", "Our list of phases has no other structure of this formula, so none was compared.", "r²SCAN+rVV10 puts Cu's and Ag's filled d levels too high, so such a compound's gap is typically 0.6 to 1.1 eV too narrow, and can close."], "structure": {"cell": {"a": 6.509, "b": 6.496, "c": 8.128, "beta": 112.74}, "sites": [["Cs", "1a", 0, 0, 0], ["Rb", "1c", 0.5, 0.4831, 0], ["Ag", "1b", 0, 0.7407, 0.5], ["Ag", "1d", 0.5, 0.2389, 0.5], ["Hf", "1d", 0.5, 0.7377, 0.5], ["Te", "2e", 0.1542, 0.4981, 0.2846], ["Te", "2e", 0.365, 0.9779, 0.7165]], "relaxed_in": "r²SCAN+rVV10", "before_relaxation": {"source": "a calculated one from the Open Quantum Materials Database", "space_group": "P2", "cell": {"a": 6.604, "b": 6.59, "c": 8.227, "beta": 112.85}, "sites": [["Cs", "1a", 0, 0, 0], ["Rb", "1c", 0.5, 0.4855, 0], ["Ag", "1b", 0, 0.7419, 0.5], ["Ag", "1d", 0.5, 0.2412, 0.5], ["Hf", "1d", 0.5, 0.7391, 0.5], ["Te", "2e", 0.1565, 0.502, 0.2856], ["Te", "2e", 0.3671, 0.9779, 0.7153]]}}, "values": {"formation_energy_eV_per_atom": -0.884, "energy_above_hull_meV_per_atom": 2, "cohesive_energy_eV_per_atom": 3.62, "band_gap_eV": 1.69, "gap_is_direct": false, "least_direct_gap_eV": 2.02, "density_g_per_cm3": 5.88, "volume_Å3_per_atom": 35.21, "magnetic_order": "none", "formation_energy_with_spin_orbit_eV_per_atom": -0.88, "band_gap_with_spin_orbit_eV": 1.68, "least_direct_gap_with_spin_orbit_eV": 1.99, "dimensions_of_bonding": 3, "is_polar": true, "nearest_neighbours_Å": {"Hf–Te": 2.74, "Ag–Te": 2.81, "Rb–Te": 3.8, "Cs–Te": 3.88}, "neighbours": {"Cs": "8 Te (4 at 3.88 and 4 at 3.90 Å) [CsTe₈ cube]", "Rb": "8 Te at 3.80 to 3.98 Å [RbTe₈ cube]", "Ag1 and Ag2": "4 Te at 2.81 to 2.82 Å and 2 Hf at 3.24 to 3.26 Å [AgTe₄ tetrahedron, angles 106 to 113°]", "Hf": "4 Te at 2.74 Å and 4 Ag (1 at 3.24, 2 at 3.25 and 1 at 3.26 Å) [HfTe₄ tetrahedron]", "Te1 and Te2": "1 Hf at 2.74 Å, 2 Ag at 2.81 to 2.82 Å, 2 Rb at 3.80 to 3.98 Å and 2 Cs at 3.88 to 3.90 Å"}, "lowest_mixture_of_other_formulas": [{"formula": "Cs2Ag2HfTe4", "space_group": "C222", "share_of_atoms": 0.5, "formation_energy_eV_per_atom": -0.908, "structure_is_by_analogy": true}, {"formula": "Rb2Ag2HfTe4", "space_group": "C222", "share_of_atoms": 0.5, "formation_energy_eV_per_atom": -0.864, "structure_is_from": "OQMD"}], "energy_above_that_mixture_meV_per_atom": 2}, "notes_on_the_results": {"notes": ["Through its 4 Te, each Ag shares edges with 2 Hf, and corners with 4 Ag (Ag–Te–Ag 109 to 110°). Through its 4 Te, Hf shares edges with 4 Ag. That count leaves out Cs and Rb.", "The formation energy is relative to bcc Cs, bcc Rb, fcc Ag, hcp Hf and trigonal Te.", "No moments survive from a start with parallel spins.", "The band gap is indirect, from the zone-boundary point k = (0, 0.5, 0) to the zone-boundary point k = (0, 0, 0.5). The least direct gap lies at the zone-boundary point k = (0, 0.5, 0). Here k is in the reciprocal axes of the conventional cell."], "on_the_method": {"known_error": "On compounds with a large volume per atom in our tests, it missed measured formation enthalpies by 0.06 eV per atom and volumes by 1.7% on average. Its competing phases and elements may have used any of our builds. Put on one zero, their energies agreed within 0.13 meV per atom in nine of ten, but about one magnetic run in fifty ended in another state."}}, "run_times": {"relaxation_and_ground_state": ["The learned potential PET-MAD, first guess at the structure, which DFT may not use (9 atoms): 12 s on 4 vCPUs (AMD EPYC).", "r²SCAN+rVV10 single point, 2 runs (9 atoms): 16 s (3×3×3 k-mesh) and 40 s (30 k-points, spin-polarised) on 4 vCPUs (Intel Xeon).", "r²SCAN+rVV10 relaxation, 2 runs (9 atoms): 14 s (30 k-points, 6 steps) and 15 s (120 k-points, 2 steps) on 16 vCPUs (Intel Xeon).", "r²SCAN+rVV10 single point with band energies (9 atoms, 30 k-points, bands at 77 k-points): 9 s on 16 vCPUs (AMD EPYC).", "r²SCAN+rVV10 single point with band energies (9 atoms, 30 k-points, bands at 10 k-points): 33 s on 4 vCPUs (Intel Xeon).", "r²SCAN+rVV10+SOC single point with band energies (9 atoms, 3×3×3 k-mesh, bands at 11 k-points): 33 s on 16 vCPUs (Intel Xeon).", "Together these used 26 vCPU-minutes."]}}